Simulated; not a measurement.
{"material": "amorphous SiO₂/largely crystalline HfO₂ with an oxide layer of 75% V and 25% Dy", "family": "dipole layers between amorphous silica and largely crystalline hafnia", "design": {"dopant": "V", "codopant": "Dy", "share": 25}, "added_cations_1e14_per_cm2": {"Dy": 1.81, "V": 5.44}, "method": "Learned potentials made this structure. NEP89 quenched the two films, and PET-MAD relaxed them, and then, with every mass set to 25 u, melted the middle of the stack at 5000 K, held it at 3200 K for 4.5 ps, cooled it to 1400 K in 9 ps and then to 100 K, and relaxed it. r²SCAN in our DFT code at 500 eV (PAW, Γ point, dipole correction) then relaxed it for up to 12 steps, towards 0.12 eV/Å. Atoms tagged 0 stayed where the potentials put them, and those tagged 2 moved as one body. The undoped stacks' and crystalline oxides' values were calculated beforehand in our DFT code, with the same PAW files. A threshold shift is the vacuum step of a blank, which is the same stack with a layer of HfO₂, less this stack's. The learned potential is poor for open 4f shells, so it melted Y in place of Dy, and only the DFT relaxation tells the two apart. There Dy is trivalent, with its 4f electrons held in the core, so their levels are left out of the gap.", "check_against_measurements": "This method missed its check: for six elements, differences between mean shifts were 0.32 V off, where 0.25 was allowed and predicting no change gives 0.44. That supports a large change's direction, and not its size. The other quantities are unchecked. Measured with Dy alone, in other stacks: about −0.25 V from a 1 nm cap, of which an unknown share reached the interface (Van Elshocht et al., Journal of Vacuum Science and Technology B 27, 209, 2009). No measured shift was compared for V.", "limits": "There is no silicon channel, gate metal or fixed charge, and the layer was put at the interface by hand. The potentials have no explicit long-range electrostatics. PET-MAD's energies favour large dipoles more than r²SCAN's do, so it probably exaggerates differences between layers. The slab's free faces can set its gap. The melt's height is fixed by an assumed volume for each oxide, which the added thickness mostly repeats.", "note": "This is one small glass. Its step scatters from glass to glass by 0.6 to 1.2 V, depending on the layer, so only the mean of many is a prediction. A state's shares are as our DFT code divides it among the atoms, and another division would give other shares.", "caution": "Some of these results are doubtful; see the notes after them.", "zero_of_the_shifts": "The blank only adds HfO₂ to HfO₂, which should shift nothing, yet its vacuum step lies 0.26 ± 0.05 V from that of the stack with no layer, for an unknown cause. So the zero of these shifts is unsure by about that much, and those from the blank were mostly more negative than the measured ones. This layer's mean shift is negative from the blank and positive from the stack with no layer, so the calculation doesn't show which way it moves a threshold.", "threshold_shift_of_all_cells_V": {"mean": -0.246, "standard_error": 0.07, "cells": 124, "mean_from_the_stack_with_no_layer": 0.017}, "r2SCAN": {"vacuum_step_hafnia_less_silica_eV": -1.619, "slab_gap_eV": 2.329, "highest_filled_state_shares": {"O": 0.95, "Si": 0.0, "Hf": 0.03, "Dy": 0.01, "V": 0.02}, "lowest_empty_state_shares": {"O": 0.26, "Si": 0.0, "Hf": 0.03, "Dy": 0.01, "V": 0.7}, "threshold_shift_V": 0.668, "largest_force_left_eV_per_angstrom": 0.561, "dopants": {"Dy": {"effective_coordination_number": 5.6, "oxygen_bond_angstrom": 2.298, "share_of_its_oxygens_on_Si": 0.0, "share_of_its_oxygens_on_Hf": 0.45}, "V": {"effective_coordination_number": 3.84, "oxygen_bond_angstrom": 1.723, "share_of_its_oxygens_on_Si": 0.08, "share_of_its_oxygens_on_Hf": 0.65}}, "Si_O_Si_bridges": 46, "oxygens_on_one_Si": 4, "O_O_bonds": 0}, "structure_from_the_learned_potentials": {"cell_angstrom": [10.5, 10.5, 30.0], "elements": "O O O O Si O O Si O O O Si O O Si O O Si O O O O O O O O O O Si O Si O Si O O Si O Si O O O O Si O Si O O Si O O Si Si Si O O Si O O O O O Si Si O Si Si O Si Si Si O O O O O O O O O O Hf Hf Hf Hf Hf O Hf O O Hf Hf O O O O O O O O Hf O O O Hf Hf O Hf O O Hf Hf O Hf O O Hf O O O O O O Hf O O Hf Hf Hf O O Hf Hf Hf O Hf O O O O O O O O O Dy O V V O O V O O O O O O O O O V V O O O O V O Dy O", "tags": "01000010101100001000110010110110011101110110101010101000111111100011011021212121222121112212122222112212122111122221211112211211211122221111122111111111111111111111111111", "positions_angstrom": [[1.927, 1.31, 7.745], [6.772, 6.413, 12.468], [3.949, 4.829, 5.974], [0.362, 1.265, 5.624], [1.901, 1.433, 6.112], [4.692, 8.739, 5.489], [6.424, 4.993, 10.343], [2.369, 4.428, 6.104], [1.269, 1.428, 12.15], [0.579, 6.617, 7.547], [0.47, 6.561, 11.9], [5.302, 6.31, 13.245], [9.398, 4.539, 7.325], [5.057, 4.369, 8.174], [8.849, 8.543, 6.169], [2.846, 0.21, 5.597], [0.769, 9.226, 12.125], [0.757, 1.27, 8.861], [10.086, 7.746, 5.448], [2.122, 8.178, 5.968], [9.354, 0.527, 11.743], [8.788, 5.083, 11.566], [7.41, 8.107, 5.536], [7.438, 3.297, 8.55], [5.316, 2.709, 10.18], [5.612, 6.641, 6.783], [4.794, 7.865, 9.603], [2.423, 7.825, 10.661], [5.364, 5.053, 6.743], [0.585, 3.968, 11.974], [4.461, 2.597, 11.559], [6.166, 9.104, 7.608], [8.04, 3.655, 7.073], [3.027, 3.327, 11.385], [0.084, 5.169, 9.652], [8.85, 8.205, 9.352], [9.86, 1.13, 8.057], [0.439, 0.191, 11.532], [4.091, 1.027, 11.753], [0.948, 2.583, 9.803], [2.357, 2.89, 5.55], [8.171, 9.574, 9.914], [7.498, 5.909, 11.084], [6.804, 4.389, 6.262], [1.495, 2.817, 11.329], [1.598, 4.3, 7.559], [4.585, 9.043, 11.842], [5.981, 8.136, 6.3], [6.658, 0.289, 11.759], [1.528, 5.65, 5.349], [5.149, 10.446, 11.268], [9.491, 1.085, 6.469], [6.08, 3.814, 9.305], [8.904, 10.156, 6.018], [3.611, 9.394, 7.795], [0.962, 7.053, 6.03], [1.165, 3.007, 18.69], [10.359, 8.076, 9.908], [7.95, 7.016, 9.997], [0.83, 0.073, 9.943], [5.351, 2.953, 12.83], [8.078, 10.084, 11.453], [3.988, 7.757, 11.024], [8.875, 8.168, 7.743], [4.966, 9.235, 8.686], [0.256, 5.11, 8.063], [4.233, 6.49, 12.017], [10.363, 5.203, 11.261], [3.306, 9.262, 6.196], [0.886, 7.926, 11.15], [5.198, 10.467, 9.653], [8.444, 2.309, 6.249], [2.575, 6.68, 24.589], [2.608, 0.323, 21.003], [2.571, 1.431, 24.592], [2.564, 2.933, 20.83], [6.073, 9.12, 24.648], [6.379, 7.795, 19.886], [4.32, 1.47, 22.638], [7.918, 10.175, 19.195], [9.574, 5.309, 23.118], [4.324, 2.724, 24.222], [0.824, 7.972, 24.22], [9.855, 4.188, 18.44], [7.822, 7.973, 24.219], [3.992, 6.69, 16.229], [0.654, 6.774, 20.569], [9.424, 2.71, 20.016], [7.822, 1.473, 22.637], [0.824, 2.722, 24.22], [0.801, 1.8, 20.443], [2.574, 9.121, 24.651], [5.574, 9.428, 17.681], [0.825, 4.194, 22.831], [0.819, 1.472, 22.636], [2.574, 3.872, 24.649], [9.572, 6.677, 24.59], [7.821, 6.723, 22.635], [2.631, 5.865, 20.932], [2.639, 4.37, 19.35], [6.072, 6.68, 24.59], [9.574, 3.868, 24.643], [2.449, 9.059, 17.629], [2.576, 0.059, 23.123], [9.982, 9.544, 19.332], [6.073, 1.431, 24.592], [6.073, 5.309, 23.119], [7.834, 4.969, 18.994], [7.783, 7.939, 17.578], [7.884, 6.351, 20.48], [4.267, 1.59, 20.485], [7.823, 9.446, 22.832], [6.073, 0.06, 23.122], [9.574, 9.117, 24.643], [6.074, 3.871, 24.646], [7.684, 1.471, 20.393], [4.321, 6.721, 22.633], [9.603, 5.433, 21.049], [6.092, 5.556, 21.058], [3.764, 8.551, 19.904], [6.11, 2.845, 20.52], [4.323, 4.194, 22.832], [4.323, 7.971, 24.22], [0.97, 0.389, 19.035], [8.157, 7.296, 14.819], [7.824, 2.724, 24.22], [5.294, 2.909, 14.794], [5.975, 3.969, 18.828], [4.323, 9.444, 22.833], [5.095, 5.138, 14.297], [9.457, 7.454, 16.407], [4.528, 6.826, 20.536], [9.575, 0.059, 23.12], [0.827, 9.445, 22.833], [2.574, 5.309, 23.119], [7.823, 4.196, 22.831], [4.472, 5.477, 19.092], [9.305, 7.773, 20.13], [5.974, 0.367, 20.958], [1.2, 8.607, 20.062], [7.172, 2.239, 18.323], [9.574, 1.427, 24.592], [0.822, 6.72, 22.635], [2.742, 9.169, 15.056], [2.768, 2.111, 16.897], [9.775, 5.698, 17.062], [2.655, 9.676, 19.218], [7.222, 8.303, 13.879], [2.748, 4.534, 17.282], [8.507, 0.415, 16.664], [1.41, 9.383, 16.053], [9.48, 2.952, 16.937], [3.646, 0.539, 18.751], [4.505, 1.195, 15.626], [0.889, 5.492, 19.099], [0.282, 8.37, 15.176], [3.384, 3.523, 15.209], [5.457, 4.214, 16.765], [4.154, 2.922, 18.812], [10.393, 8.803, 17.555], [6.852, 8.905, 18.568], [3.984, 5.065, 16.179], [5.471, 7.746, 14.067], [1.27, 0.555, 16.118], [7.158, 2.441, 15.376], [9.612, 0.349, 20.986], [8.075, 1.953, 16.76], [8.129, 8.772, 12.426], [4.776, 9.484, 15.61], [6.908, 9.672, 14.715]]}, "structure_after_r2SCAN": {"cell_angstrom": [10.5, 10.5, 30.0], "elements": "O O O O Si O O Si O O O Si O O Si O O Si O O O O O O O O O O Si O Si O Si O O Si O Si O O O O Si O Si O O Si O O Si Si Si O O Si O O O O O Si Si O Si Si O Si Si Si O O O O O O O O O O Hf Hf Hf Hf Hf O Hf O O Hf Hf O O O O O O O O Hf O O O Hf Hf O Hf O O Hf Hf O Hf O O Hf O O O O O O Hf O O Hf Hf Hf O O Hf Hf Hf O Hf O O O O O O O O O Dy O V V O O V O O O O O O O O O V V O O O O V O Dy O", "tags": "01000010101100001000110010110110011101110110101010101000111111100011011021212121222121112212122222112212122111122221211112211211211122221111122111111111111111111111111111", "positions_angstrom": [[1.927, 1.31, 7.745], [7.042, 6.438, 12.402], [3.949, 4.829, 5.974], [0.362, 1.265, 5.624], [1.901, 1.433, 6.112], [4.692, 8.739, 5.489], [6.433, 5.119, 10.24], [2.369, 4.428, 6.104], [1.373, 1.433, 12.125], [0.579, 6.617, 7.547], [0.33, 6.588, 11.872], [5.656, 6.701, 13.186], [9.398, 4.539, 7.325], [5.057, 4.369, 8.174], [8.849, 8.543, 6.169], [2.846, 0.21, 5.597], [0.776, 9.239, 12.092], [0.757, 1.27, 8.861], [10.086, 7.746, 5.448], [2.122, 8.178, 5.968], [9.442, 0.666, 11.574], [8.804, 4.886, 11.435], [7.41, 8.107, 5.536], [7.438, 3.297, 8.55], [5.402, 2.815, 10.288], [5.612, 6.641, 6.783], [4.82, 7.9, 9.628], [2.433, 7.698, 10.736], [5.364, 5.053, 6.743], [0.635, 3.981, 11.989], [4.502, 2.82, 11.641], [6.166, 9.104, 7.608], [8.04, 3.655, 7.073], [3.031, 3.39, 11.306], [0.171, 5.177, 9.651], [8.939, 8.204, 9.345], [9.86, 1.13, 8.057], [0.515, 0.217, 11.491], [4.284, 1.245, 11.927], [0.92, 2.582, 9.806], [2.357, 2.89, 5.55], [8.206, 9.503, 9.984], [7.602, 5.867, 11.013], [6.804, 4.389, 6.262], [1.521, 2.835, 11.304], [1.598, 4.3, 7.559], [4.401, 9.254, 11.76], [5.981, 8.136, 6.3], [6.692, 0.349, 11.66], [1.528, 5.65, 5.349], [5.144, 10.588, 11.236], [9.491, 1.085, 6.469], [6.103, 3.863, 9.302], [8.904, 10.156, 6.018], [3.611, 9.394, 7.795], [0.962, 7.053, 6.03], [1.646, 4.536, 18.741], [10.469, 8.133, 9.834], [8.15, 6.952, 9.964], [0.948, 0.071, 9.917], [5.201, 3.482, 12.914], [8.153, 10.204, 11.441], [4.005, 7.85, 11.046], [8.875, 8.168, 7.743], [4.966, 9.235, 8.686], [0.256, 5.11, 8.063], [4.454, 6.684, 12.081], [10.37, 5.169, 11.241], [3.306, 9.262, 6.196], [0.89, 7.917, 11.141], [5.125, 10.535, 9.614], [8.444, 2.309, 6.249], [3.054, 8.277, 24.773], [3.038, 1.893, 21.176], [3.049, 3.028, 24.776], [2.968, 4.512, 20.977], [6.551, 10.717, 24.831], [6.83, 9.418, 20.212], [4.798, 3.067, 22.821], [8.355, 11.723, 19.456], [10.052, 6.906, 23.301], [4.802, 4.32, 24.406], [1.303, 9.569, 24.403], [10.311, 5.693, 18.554], [8.3, 9.57, 24.403], [4.716, 8.061, 16.088], [1.147, 8.342, 20.736], [9.931, 4.259, 20.197], [8.301, 3.07, 22.821], [1.302, 4.319, 24.404], [1.285, 3.336, 20.599], [3.052, 10.717, 24.835], [5.974, 10.912, 17.97], [1.303, 5.791, 23.015], [1.298, 3.068, 22.819], [3.052, 5.468, 24.833], [10.05, 8.274, 24.773], [8.299, 8.319, 22.818], [3.086, 7.449, 21.104], [3.11, 5.939, 19.45], [6.55, 8.276, 24.773], [10.052, 5.465, 24.826], [2.977, 10.789, 17.737], [3.054, 1.656, 23.306], [10.423, 11.116, 19.392], [6.551, 3.027, 24.776], [6.551, 6.906, 23.302], [8.387, 6.542, 19.232], [8.215, 9.442, 17.925], [8.4, 7.959, 20.672], [4.748, 3.191, 20.696], [8.301, 11.042, 23.015], [6.552, 1.656, 23.306], [10.052, 10.714, 24.827], [6.552, 5.468, 24.83], [8.153, 3.046, 20.601], [4.799, 8.317, 22.816], [10.093, 7.062, 21.266], [6.588, 7.092, 21.19], [4.217, 10.103, 20.05], [6.622, 4.413, 20.859], [4.801, 5.79, 23.016], [4.801, 9.568, 24.403], [1.424, 1.97, 19.084], [8.183, 8.265, 15.289], [8.302, 4.32, 24.404], [5.36, 3.639, 14.891], [6.453, 5.643, 19.243], [4.802, 11.04, 23.017], [5.432, 5.813, 14.502], [9.652, 8.84, 16.585], [4.985, 8.411, 20.756], [10.053, 1.655, 23.304], [1.305, 11.042, 23.017], [3.052, 6.905, 23.303], [8.301, 5.792, 23.014], [4.924, 7.113, 19.326], [9.813, 9.364, 20.261], [6.427, 1.929, 21.139], [1.657, 10.202, 20.142], [7.58, 3.776, 18.631], [10.052, 3.023, 24.776], [1.3, 8.316, 22.819], [2.739, 10.141, 15.271], [2.97, 3.111, 17.206], [10.276, 7.163, 17.177], [3.111, 11.22, 19.395], [7.272, 9.098, 14.154], [3.324, 6.316, 17.458], [8.965, 1.922, 17.099], [1.42, 10.738, 16.111], [9.673, 4.512, 17.069], [4.108, 2.159, 18.996], [4.537, 2.056, 15.822], [1.306, 7.015, 19.299], [0.161, 9.932, 15.225], [3.925, 4.553, 15.879], [6.063, 5.953, 17.225], [4.695, 4.557, 19.13], [10.897, 10.15, 17.655], [7.267, 10.473, 18.863], [4.661, 6.395, 16.389], [5.837, 8.25, 13.713], [1.452, 1.906, 16.052], [7.177, 3.562, 15.739], [10.147, 1.872, 21.123], [8.343, 3.412, 17.033], [8.282, 9.177, 12.7], [4.737, 10.371, 16.096], [6.674, 10.476, 14.845]]}, "notes_on_the_results": {"known_limit": "Where our DFT code holds a lanthanide's 4f shell in the core, it uses pslibrary's PAW files with an added f projector. That projector was set by agreement with VASP, so a repeat in VASP isn't wholly independent. "}, "run_times": ["melt and quench of 2 cells with the learned potential PET-MAD, 64 runs (170 atoms): 2,067 to 5,485 s each on 4 vCPUs (AMD EPYC, Intel Xeon).", "r²SCAN relaxation in our DFT code, 127 runs (170 atoms): 118 to 1,572 s each on 16 vCPUs (AMD EPYC, Intel Xeon).", "HSE06 single point in our DFT code, 4 runs (170 atoms): 917 to 1,765 s each on 16 vCPUs (AMD EPYC, Intel Xeon)."]}